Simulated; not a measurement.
{"material": "Bi(0001) on BiOCl(001) (matlockite structure)", "family": "metal films on oxides and halides", "design": {"metal": "Bi(0001)", "substrate": "BiOCl(001)"}, "interface": "Bi(0001) on BiOCl(001) (matlockite structure)", "metal_structure": "α-arsenic", "model": "A clean film on a clean face, at 0 K. It is strained to a common cell with at least six of its atoms to a layer, and never to a smaller one or a multiple of that, even where the two lattices match, so it usually meets the face at many different sites. The work of adhesion is the work to part them, or twice the metal's surface energy if that is less. The contact angle follows from it by the Young–Dupré equation.", "method": "r²SCAN+rVV10 with PAW, in the DFT code. The learned potential PET-MAD searched for the face's reconstruction and the film's placing, and DFT relaxed the lowest that it found, with the ceramic's lower half held and the film's outer layers rigid. There is no dipole correction. Each material's crystal, the ceramic's surface energy and the metal's were calculated once beforehand, and aren't among this design's timed runs. The crystals are from the DFT code, and a surface energy whose method isn't given above is from the DFT code.", "check_against_measurements": {"summary": "The work of adhesion was compared with published wetting, mostly read at second hand (Harding 1970, Ogino 1973, Li 1992, Gladkikh 2015, and others). Nearly all is of liquid drops, whose works were divided by 0.78, the median ratio of the liquids' measured tensions to the calculated surface energies. On 46 pairs, changes were 0.73 J/m² off, against 0.84 for predicting none, but changes of substrate alone were no better than predicting none, and Fe, Co and Ni on silica came out about 1 J/m² too low. So the least change is supported only for a change of metal. A single contact angle, fitted to all pairs, does better, at 0.60. Pairs that reacted in the laboratory were left out, though some are allowed here, such as Ti on MgO. The angle was not scored, and the height and the barrier are unchecked. Three pairs that were found later, on Y₂O₃ and BaTiO₃, were missed by 0.4 to 0.6 J/m², and leave those figures nearly as they are. Only 16 of the listed crystals were compared, so the rest are unchecked, as are films of Sb, Bi and compounds.", "properties": {"work of adhesion": {"bar": "missed, with an error in a change of 0.73 J/m² where at most 0.45 was allowed, and 73% of signs right where 80% were needed", "least_change_taken_as_resolved": "0.8 J/m²"}}, "failed": {"a work of adhesion's change between two substrates": "an error in a change of 0.68 J/m², against a bar of 0.45 and 0.60 for predicting no change"}}, "warnings": ["A barrier below about 1 eV may be no barrier at all, since r²SCAN's Fermi level stops near its own conduction edge, which lies up to 0.8 eV below HSE06's.", "There is no spin–orbit coupling, which weakens the bonds of metallic bismuth, and lowers the conduction edge of a compound of lead or bismuth."], "work_of_adhesion_J_per_m2": 0.3, "work_to_part_J_per_m2": 0.3, "work_to_part_before_sides_relax_J_per_m2": 0.31, "work_to_part_by_PET_MAD_J_per_m2": 0.15, "given_back_as_sides_relax_J_per_m2": {"film": 0.0, "ceramic": 0.0}, "contact_angle_degrees": 92, "metal_surface_energy_J_per_m2": 0.31, "ceramic_surface_energy_mean_of_both_faces_J_per_m2": 0.21, "first_layer_above_highest_ceramic_atom_angstrom": 2.91, "first_layer_to_nearest_ceramic_atom": {"Bi–Cl": {"least_angstrom": 3.56, "mean_angstrom": 3.68, "film_atoms": 7, "film_atoms_near_the_least": 7, "near_means_within_angstrom": 0.35}, "Bi–Bi": {"least_angstrom": 4.27, "mean_angstrom": 4.44, "film_atoms": 7, "film_atoms_near_the_least": 6, "near_means_within_angstrom": 0.35}, "Bi–O": {"least_angstrom": 5.58, "mean_angstrom": 5.66, "film_atoms": 7, "film_atoms_near_the_least": 7, "near_means_within_angstrom": 0.35}}, "in_the_top_angstrom_of_a_cell_of_the_bare_face": "1 Cl", "area_angstrom2": 120.9, "film_principal_strains": [-0.0072, -0.0174], "angle_as_laid_between_film_shortest_in_plane_bond_and_face_shortest_repeat_degrees": 0.0, "k_mesh": [4, 2, 1], "electron_barrier_with_HSE06_edges_eV": -0.03, "ceramic_HSE06_gap_on_its_mesh_eV": 3.64, "barrier_range_over_the_middle_atoms_eV": 0.08, "barrier_definition": "The bulk's HSE06 conduction edge, lined up on the electrostatic potential at the slab's middle atoms, less the slab's r²SCAN+rVV10 Fermi level. The range is the span of those atoms' line-ups. That span is between single sites of a thin, relaxed slab, and isn't the mean's error. In 173 test designs the innermost atoms alone moved the mean by at most about 0.25 eV.", "crystals": ["BiOCl is indexed in P4/nmm, with a = 3.887 Å, c = 7.375 Å, as DFT relaxed it. It started from the Crystallography Open Database's entry 4509949, which PET-MAD relaxed first.", "Bi is indexed in R-3m, with a = 4.521 Å, c = 12.034 Å, as DFT relaxed it. It started from the Crystallography Open Database's entry 9009658, which PET-MAD relaxed first."], "structure_relaxed_by_PET_MAD": {"cell_angstrom": [[-7.774, 0.0, 0.0], [-3.887, -15.547, 0.0], [0.0, 0.0, 36.77]], "elements": ["Cl", "Cl", "Cl", "Cl", "Cl", "Cl", "Cl", "Cl", "Bi", "Bi", "Bi", "Bi", "Bi", "Bi", "Bi", "Bi", "O", "O", "O", "O", "O", "O", "O", "O", "O", "O", "O", "O", "O", "O", "O", "O", "Bi", "Bi", "Bi", "Bi", "Bi", "Bi", "Bi", "Bi", "Cl", "Cl", "Cl", "Cl", "Cl", "Cl", "Cl", "Cl", "Cl", "Cl", "Cl", "Cl", "Cl", "Cl", "Cl", "Cl", "Bi", "Bi", "Bi", "Bi", "Bi", "Bi", "Bi", "Bi", "O", "O", "O", "O", "O", "O", "O", "O", "O", "O", "O", "O", "O", "O", "O", "O", "Bi", "Bi", "Bi", "Bi", "Bi", "Bi", "Bi", "Bi", "Cl", "Cl", "Cl", "Cl", "Cl", "Cl", "Cl", "Cl", "Bi", "Bi", "Bi", "Bi", "Bi", "Bi", "Bi", "Bi", "Bi", "Bi", "Bi", "Bi", "Bi", "Bi", "Bi", "Bi", "Bi", "Bi", "Bi", "Bi", "Bi", "Bi", "Bi", "Bi", "Bi", "Bi", "Bi", "Bi", "Bi", "Bi", "Bi", "Bi", "Bi", "Bi", "Bi", "Bi", "Bi", "Bi", "Bi", "Bi", "Bi", "Bi"], "positions_angstrom": [[-5.833, -11.664, 5.5], [-5.833, -7.777, 5.5], [-5.833, -3.89, 5.5], [-9.72, -11.664, 5.5], [-1.946, -7.777, 5.5], [-1.946, -3.89, 5.5], [-1.946, -0.003, 5.5], [-5.833, -0.003, 5.5], [-7.775, -9.719, 6.869], [-7.775, -5.833, 6.869], [-7.775, -1.946, 6.869], [-3.888, -9.719, 6.869], [-3.888, -5.833, 6.869], [-3.888, -1.946, 6.869], [-7.775, -13.606, 6.869], [-3.888, -13.606, 6.869], [-7.775, -11.663, 8.122], [-7.775, -7.776, 8.122], [-7.775, -3.889, 8.122], [-3.888, -11.663, 8.122], [-3.888, -7.776, 8.122], [-3.888, -3.889, 8.122], [-3.888, -0.003, 8.122], [-0.002, -0.003, 8.122], [-5.832, -9.719, 8.122], [-5.832, -5.833, 8.122], [-5.832, -1.946, 8.122], [-9.719, -9.719, 8.122], [-1.945, -5.833, 8.122], [-1.945, -1.946, 8.122], [-5.832, -13.606, 8.122], [-9.719, -13.606, 8.122], [-5.833, -11.664, 9.376], [-5.833, -7.777, 9.376], [-5.833, -3.89, 9.376], [-9.719, -11.664, 9.376], [-1.946, -7.777, 9.376], [-1.946, -3.89, 9.376], [-1.946, -0.003, 9.376], [-5.833, -0.003, 9.376], [-7.774, -9.717, 10.712], [-7.774, -5.83, 10.712], [-7.774, -1.943, 10.712], [-3.887, -9.717, 10.712], [-3.887, -5.83, 10.712], [-3.887, -1.943, 10.712], [-7.774, -13.604, 10.712], [-3.887, -13.604, 10.712], [-5.83, -11.66, 13.044], [-5.829, -7.775, 13.045], [-5.829, -3.889, 13.042], [-9.716, -11.66, 13.044], [-1.943, -7.776, 13.044], [-1.943, -3.888, 13.04], [-1.943, -0.0, 13.04], [-5.829, 0.0, 13.042], [-7.776, -9.716, 14.352], [-7.778, -5.831, 14.348], [-7.779, -1.943, 14.344], [-3.89, -9.717, 14.352], [-3.888, -5.832, 14.348], [-3.887, -1.943, 14.344], [-7.775, -13.601, 14.348], [-3.891, -13.602, 14.348], [-7.774, -11.659, 15.633], [-7.772, -7.772, 15.634], [-7.771, -3.886, 15.627], [-3.885, -11.66, 15.633], [-3.887, -7.773, 15.633], [-3.888, -3.886, 15.626], [-3.888, 0.001, 15.626], [0.002, 0.001, 15.627], [-5.83, -9.716, 15.635], [-5.83, -5.829, 15.632], [-5.83, -1.943, 15.628], [-9.716, -9.717, 15.634], [-1.943, -5.83, 15.627], [-1.943, -1.943, 15.622], [-5.83, -13.602, 15.628], [-9.716, -13.603, 15.632], [-5.831, -11.66, 16.862], [-5.83, -7.771, 16.858], [-5.83, -3.883, 16.849], [-9.716, -11.659, 16.858], [-1.944, -7.77, 16.863], [-1.945, -3.883, 16.859], [-1.944, 0.001, 16.859], [-5.83, 0.0, 16.849], [-7.773, -9.722, 18.327], [-7.786, -5.832, 18.324], [-7.792, -1.945, 18.318], [-3.884, -9.718, 18.326], [-3.868, -5.832, 18.316], [-3.863, -1.947, 18.312], [-7.756, -13.608, 18.316], [-3.898, -13.608, 18.323], [-5.844, -6.392, 21.357], [-1.967, -4.144, 21.327], [-5.842, -1.928, 21.36], [-5.849, -10.832, 21.341], [-9.737, -8.573, 21.34], [-5.854, -15.262, 21.327], [-9.732, -13.013, 21.355], [-7.158, -8.613, 22.969], [-3.257, -6.357, 22.972], [-7.163, -4.159, 22.963], [-7.146, -13.045, 22.97], [-3.269, -10.789, 22.969], [-3.253, -1.927, 22.972], [-11.049, -15.241, 22.962], [-8.47, -6.387, 25.646], [-4.583, -4.166, 25.646], [-0.696, -1.945, 25.646], [-8.47, -10.829, 25.646], [-4.583, -8.608, 25.646], [-8.47, -15.271, 25.646], [-4.583, -13.05, 25.646], [-5.878, -6.387, 27.259], [-1.991, -4.166, 27.259], [-5.878, -1.945, 27.259], [-5.878, -10.829, 27.259], [-9.765, -8.608, 27.259], [-5.878, -15.271, 27.259], [-9.765, -13.05, 27.259], [-7.174, -8.608, 29.658], [-3.287, -6.387, 29.658], [-7.174, -4.166, 29.658], [-7.174, -13.05, 29.658], [-3.287, -10.829, 29.658], [-3.287, -1.945, 29.658], [-11.061, -15.271, 29.658], [-8.47, -6.387, 31.27], [-4.583, -4.166, 31.27], [-0.696, -1.945, 31.27], [-8.47, -10.829, 31.27], [-4.583, -8.608, 31.27], [-8.47, -15.271, 31.27], [-4.583, -13.05, 31.27]]}, "structure_relaxed_by_DFT": {"cell_angstrom": [[-7.774, 0.0, 0.0], [-3.887, -15.547, 0.0], [0.0, 0.0, 36.77]], "elements": ["Cl", "Cl", "Cl", "Cl", "Cl", "Cl", "Cl", "Cl", "Bi", "Bi", "Bi", "Bi", "Bi", "Bi", "Bi", "Bi", "O", "O", "O", "O", "O", "O", "O", "O", "O", "O", "O", "O", "O", "O", "O", "O", "Bi", "Bi", "Bi", "Bi", "Bi", "Bi", "Bi", "Bi", "Cl", "Cl", "Cl", "Cl", "Cl", "Cl", "Cl", "Cl", "Cl", "Cl", "Cl", "Cl", "Cl", "Cl", "Cl", "Cl", "Bi", "Bi", "Bi", "Bi", "Bi", "Bi", "Bi", "Bi", "O", "O", "O", "O", "O", "O", "O", "O", "O", "O", "O", "O", "O", "O", "O", "O", "Bi", "Bi", "Bi", "Bi", "Bi", "Bi", "Bi", "Bi", "Cl", "Cl", "Cl", "Cl", "Cl", "Cl", "Cl", "Cl", "Bi", "Bi", "Bi", "Bi", "Bi", "Bi", "Bi", "Bi", "Bi", "Bi", "Bi", "Bi", "Bi", "Bi", "Bi", "Bi", "Bi", "Bi", "Bi", "Bi", "Bi", "Bi", "Bi", "Bi", "Bi", "Bi", "Bi", "Bi", "Bi", "Bi", "Bi", "Bi", "Bi", "Bi", "Bi", "Bi", "Bi", "Bi", "Bi", "Bi", "Bi", "Bi"], "positions_angstrom": [[-5.833, -11.664, 5.5], [-5.833, -7.777, 5.5], [-5.833, -3.89, 5.5], [-9.72, -11.664, 5.5], [-1.946, -7.777, 5.5], [-1.946, -3.89, 5.5], [-1.946, -0.003, 5.5], [-5.833, -0.003, 5.5], [-7.775, -9.719, 6.869], [-7.775, -5.833, 6.869], [-7.775, -1.946, 6.869], [-3.888, -9.719, 6.869], [-3.888, -5.833, 6.869], [-3.888, -1.946, 6.869], [-7.775, -13.606, 6.869], [-3.888, -13.606, 6.869], [-7.775, -11.663, 8.122], [-7.775, -7.776, 8.122], [-7.775, -3.889, 8.122], [-3.888, -11.663, 8.122], [-3.888, -7.776, 8.122], [-3.888, -3.889, 8.122], [-3.888, -0.003, 8.122], [-0.002, -0.003, 8.122], [-5.832, -9.719, 8.122], [-5.832, -5.833, 8.122], [-5.832, -1.946, 8.122], [-9.719, -9.719, 8.122], [-1.945, -5.833, 8.122], [-1.945, -1.946, 8.122], [-5.832, -13.606, 8.122], [-9.719, -13.606, 8.122], [-5.833, -11.664, 9.376], [-5.833, -7.777, 9.376], [-5.833, -3.89, 9.376], [-9.719, -11.664, 9.376], [-1.946, -7.777, 9.376], [-1.946, -3.89, 9.376], [-1.946, -0.003, 9.376], [-5.833, -0.003, 9.376], [-7.774, -9.717, 10.712], [-7.774, -5.83, 10.712], [-7.774, -1.943, 10.712], [-3.887, -9.717, 10.712], [-3.887, -5.83, 10.712], [-3.887, -1.943, 10.712], [-7.774, -13.604, 10.712], [-3.887, -13.604, 10.712], [-5.836, -11.659, 12.93], [-5.836, -7.774, 12.93], [-5.836, -3.887, 12.929], [-9.723, -11.661, 12.93], [-1.949, -7.775, 12.93], [-1.949, -3.888, 12.929], [-1.949, 0.001, 12.929], [-5.836, 0.0, 12.929], [-7.782, -9.717, 14.258], [-7.784, -5.83, 14.257], [-7.785, -1.943, 14.256], [-3.894, -9.717, 14.259], [-3.892, -5.83, 14.258], [-3.891, -1.943, 14.257], [-7.779, -13.604, 14.258], [-3.897, -13.604, 14.257], [-7.785, -11.661, 15.517], [-7.777, -7.774, 15.517], [-7.772, -3.887, 15.516], [-3.891, -11.66, 15.517], [-3.898, -7.773, 15.517], [-3.903, -3.886, 15.514], [-3.903, -0.0, 15.514], [0.002, 0.0, 15.516], [-5.838, -9.714, 15.517], [-5.838, -5.829, 15.521], [-5.838, -1.943, 15.522], [-9.724, -9.72, 15.517], [-1.95, -5.832, 15.51], [-1.949, -1.943, 15.507], [-5.836, -13.602, 15.51], [-9.725, -13.605, 15.521], [-5.838, -11.662, 16.763], [-5.838, -7.775, 16.755], [-5.837, -3.887, 16.748], [-9.724, -11.659, 16.755], [-1.951, -7.772, 16.763], [-1.95, -3.886, 16.768], [-1.95, -0.001, 16.768], [-5.837, 0.0, 16.748], [-7.783, -9.723, 18.144], [-7.813, -5.832, 18.152], [-7.825, -1.943, 18.155], [-3.896, -9.711, 18.144], [-3.864, -5.823, 18.136], [-3.852, -1.943, 18.133], [-7.752, -13.611, 18.136], [-3.926, -13.602, 18.152], [-5.812, -6.418, 21.089], [-1.951, -4.14, 21.027], [-5.806, -1.937, 21.104], [-5.826, -10.867, 21.054], [-9.713, -8.557, 21.054], [-5.838, -15.284, 21.028], [-9.699, -13.005, 21.088], [-7.137, -8.641, 22.694], [-3.226, -6.349, 22.706], [-7.155, -4.176, 22.683], [-7.113, -13.074, 22.706], [-3.25, -10.782, 22.694], [-3.214, -1.938, 22.71], [-11.041, -15.245, 22.684], [-8.434, -6.381, 25.24], [-4.547, -4.16, 25.24], [-0.66, -1.939, 25.24], [-8.434, -10.823, 25.24], [-4.547, -8.602, 25.24], [-8.434, -15.265, 25.24], [-4.547, -13.044, 25.24], [-5.842, -6.381, 26.853], [-1.956, -4.16, 26.853], [-5.842, -1.939, 26.853], [-5.842, -10.823, 26.853], [-9.729, -8.602, 26.853], [-5.842, -15.265, 26.853], [-9.729, -13.044, 26.853], [-7.138, -8.602, 29.252], [-3.251, -6.381, 29.252], [-7.138, -4.16, 29.252], [-7.138, -13.044, 29.252], [-3.251, -10.823, 29.252], [-3.251, -1.939, 29.252], [-11.025, -15.265, 29.252], [-8.434, -6.381, 30.864], [-4.547, -4.16, 30.864], [-0.66, -1.939, 30.864], [-8.434, -10.823, 30.864], [-4.547, -8.602, 30.864], [-8.434, -15.265, 30.864], [-4.547, -13.044, 30.864]]}, "run_times": ["search of a film's placings with PET-MAD (138 atoms): 104 s on 16 vCPUs (AMD EPYC).", "r²SCAN+rVV10 relaxation of a slab, 5 runs (42 to 138 atoms): 50 to 294 s each on 16 vCPUs (AMD EPYC, Intel Xeon).", "r²SCAN+rVV10 relaxation of a joined cell (138 atoms): 620 s on 32 vCPUs (Intel Xeon).", "r²SCAN+rVV10 relaxation of a bare slab, 2 runs (96 atoms): 166 to 527 s each on 16 vCPUs (Intel Xeon).", "r²SCAN+rVV10 relaxation of a bare film in the DFT code, 2 runs (42 atoms): 104 to 177 s each on 16 vCPUs (AMD EPYC, Intel Xeon).", "r²SCAN+rVV10 single point of a crystal (6 atoms): 7 s on 16 vCPUs (AMD EPYC).", "HSE06 single point of a crystal (6 atoms): 16 s on 16 vCPUs (AMD EPYC).", "r²SCAN+rVV10 single point of a joined cell (138 atoms): 100 s on 32 vCPUs (Intel Xeon)."]}